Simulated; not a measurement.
{"material": "amorphous SiO₂/largely crystalline HfO₂ with an oxide layer of Dy, at 3.6×10¹⁴ cations/cm²", "family": "thinner and thicker dipole layers between amorphous silica and largely crystalline hafnia", "design": {"dopant": "Dy", "codopant": null, "share": 50, "cations": 4}, "added_cations_1e14_per_cm2": {"Dy": 3.63}, "method": "Learned potentials made this structure. NEP89 quenched the two films, and PET-MAD relaxed them, and then, with every mass set to 25 u, melted the middle of the stack at 5000 K, held it at 3200 K for 4.5 ps, cooled it to 1400 K in 9 ps and then to 100 K, and relaxed it. r²SCAN in our DFT code at 500 eV (PAW, Γ point, dipole correction) then relaxed it for up to 12 steps, towards 0.12 eV/Å. Atoms tagged 0 stayed where the potentials put them, and those tagged 2 moved as one body. The undoped stacks' and crystalline oxides' values were calculated beforehand in our DFT code, with the same PAW files. A threshold shift is the vacuum step of a blank, which is the same stack with a layer of HfO₂, less this stack's. The learned potential is poor for open 4f shells, so it melted Y in place of Dy, and only the DFT relaxation tells the two apart. There Dy is trivalent, with its 4f electrons held in the core, so their levels are left out of the gap. The blank's layer has as many cations as this one. What HSE06 adds to the blank is taken from a blank with eight. No cell was tested for whether bonds still join the silica to the hafnia.", "check_against_measurements": "At this dose the method failed its check. With La, Al and Y, mean shifts from the blank were 0.165 V off, where predicting no shift gives 0.166, though the three came out in the measured order. From the stack with no layer, which wasn't the check's zero, they were 0.05 V off. The measured values were interpolated or scaled from other doses, and the other elements and quantities are unchecked at this one. Measured with Dy alone, in other stacks: about −0.25 V from a 1 nm cap, of which an unknown share reached the interface (Van Elshocht et al., Journal of Vacuum Science and Technology B 27, 209, 2009).", "limits": "There is no silicon channel, gate metal or fixed charge, and the layer was put at the interface by hand. The potentials have no explicit long-range electrostatics. PET-MAD's energies favour large dipoles more than r²SCAN's do, so it probably exaggerates differences between layers. The slab's free faces can set its gap. The melt's height is fixed by an assumed volume for each oxide, which the added thickness mostly repeats.", "note": "This is one small glass. Its step scatters from glass to glass by 0.6 to 1.2 V, depending on the layer, so only the mean of many is a prediction. A state's shares are as our DFT code divides it among the atoms, and another division would give other shares.", "caution": "Some of these results are doubtful; see the notes after them.", "zero_of_the_shifts": "The blank only adds HfO₂ to HfO₂, which should shift nothing, yet its vacuum step lies 0.21 ± 0.05 V from that of the stack with no layer, for an unknown cause. So the zero of these shifts is unsure by about that much, and those from the blank were mostly more negative than the measured ones. This layer's mean shift is negative from the blank and positive from the stack with no layer, so the calculation doesn't show which way it moves a threshold.", "threshold_shift_of_all_cells_V": {"mean": -0.096, "standard_error": 0.072, "cells": 127, "mean_from_the_stack_with_no_layer": 0.116}, "r2SCAN": {"vacuum_step_hafnia_less_silica_eV": -0.128, "slab_gap_eV": 3.983, "highest_filled_state_shares": {"O": 0.95, "Si": 0.0, "Hf": 0.05, "Dy": 0.0}, "lowest_empty_state_shares": {"O": 0.68, "Si": 0.18, "Hf": 0.05, "Dy": 0.09}, "threshold_shift_V": -1.301, "largest_force_left_eV_per_angstrom": 0.267, "dopants": {"Dy": {"effective_coordination_number": 4.93, "oxygen_bond_angstrom": 2.219, "share_of_its_oxygens_on_Si": 0.25, "share_of_its_oxygens_on_Hf": 0.69}}, "Si_O_Si_bridges": 46, "oxygens_on_one_Si": 4, "O_O_bonds": 0}, "structure_from_the_learned_potentials": {"cell_angstrom": [10.5, 10.5, 28.0], "elements": "O O O O O Si Si O O O O O O O Si O O Si O O O Si Si Si Si O O Si O O O Si O Si O O O O O O O Si O O O Si O Si O O Si Si O O Si O Si O O Si Si O O O Si O Si O O Si O Si O O O O Hf Hf O Hf Hf O O O O O O O O Hf O O Hf Hf O Hf O Hf Hf O O O Hf O Hf Hf O Hf O Hf O O O O Hf O Hf Hf O Hf O Hf O Hf O O O O O O O O O O O O O O O Hf Hf Hf O O O O Dy O O O O Dy Dy Dy", "tags": "0001000011000001111000010111010011111001001001101011111011010011100111102112122122111112222121222111112112221121221212221112111222121122212121121111111111", "positions_angstrom": [[8.595, 2.858, 5.287], [7.49, 2.323, 7.597], [4.572, 2.184, 7.882], [8.297, 6.538, 13.309], [8.938, 7.068, 8.539], [7.246, 3.088, 6.188], [4.482, 1.883, 6.292], [7.182, 4.684, 6.471], [7.419, 3.414, 11.907], [5.161, 10.426, 9.316], [0.291, 10.341, 7.952], [3.583, 8.041, 5.835], [9.866, 8.601, 6.246], [5.073, 6.066, 6.399], [10.054, 2.414, 5.889], [10.026, 4.549, 11.762], [2.167, 5.162, 12.123], [4.68, 1.512, 9.327], [3.514, 4.828, 9.896], [5.875, 2.416, 5.608], [7.478, 7.368, 6.437], [3.532, 6.531, 6.439], [8.811, 2.454, 8.519], [7.685, 7.711, 12.386], [6.568, 6.095, 6.974], [8.872, 3.599, 9.61], [3.142, 9.147, 10.76], [4.489, 1.096, 13.874], [2.935, 6.519, 7.96], [4.677, 6.213, 14.374], [10.207, 0.818, 5.551], [3.209, 9.513, 6.423], [3.904, 2.424, 14.596], [10.389, 8.712, 11.694], [1.149, 9.449, 12.407], [3.358, 0.406, 12.879], [8.962, 1.119, 9.436], [2.65, 5.409, 5.626], [6.499, 6.269, 8.595], [5.567, 2.422, 10.306], [4.184, 0.282, 6.047], [2.167, 3.931, 6.167], [1.032, 5.593, 9.773], [8.343, 9.506, 8.064], [10.048, 2.59, 7.499], [7.702, 6.756, 9.597], [5.712, 1.661, 12.88], [9.527, 10.202, 8.961], [7.885, 5.584, 10.662], [0.786, 3.398, 5.463], [3.72, 5.11, 11.468], [2.798, 9.484, 12.346], [10.064, 9.351, 10.245], [4.491, 6.487, 11.739], [0.733, 5.601, 11.378], [2.064, 4.099, 7.801], [3.563, 9.98, 9.449], [3.508, 8.334, 13.234], [1.741, 9.798, 5.827], [8.57, 4.212, 11.06], [8.673, 8.107, 7.27], [3.147, 9.31, 8.025], [0.268, 7.122, 11.684], [6.195, 8.06, 12.97], [4.759, 7.284, 13.164], [3.262, 2.797, 5.762], [2.335, 5.307, 8.872], [7.508, 7.911, 10.735], [4.651, 3.961, 12.18], [5.859, 2.871, 11.837], [9.0, 8.844, 12.622], [0.245, 10.005, 6.362], [3.84, 2.796, 22.646], [4.961, 2.928, 19.065], [3.121, 1.068, 9.702], [1.398, 2.796, 22.707], [8.677, 0.952, 18.577], [2.547, 4.545, 22.281], [9.048, 8.045, 20.692], [0.922, 9.794, 17.208], [10.459, 6.294, 21.182], [9.088, 9.8, 22.642], [4.954, 6.253, 18.95], [2.439, 6.278, 18.651], [2.405, 9.752, 18.75], [4.866, 9.791, 19.061], [10.113, 4.457, 17.081], [9.088, 2.799, 22.645], [6.646, 2.797, 22.7], [2.546, 1.045, 22.28], [6.327, 1.048, 20.881], [7.606, 6.342, 18.675], [7.793, 4.547, 22.274], [3.548, 4.608, 18.573], [1.398, 9.793, 22.705], [10.461, 2.797, 21.176], [9.05, 1.053, 20.689], [0.963, 2.797, 17.491], [3.528, 0.954, 18.594], [7.738, 6.857, 16.034], [4.869, 4.521, 16.877], [4.948, 1.148, 17.189], [2.547, 8.044, 22.282], [10.199, 2.856, 19.086], [0.885, 6.363, 17.197], [5.209, 6.297, 21.172], [6.323, 4.548, 20.883], [7.794, 8.046, 22.274], [7.646, 2.753, 18.889], [6.182, 2.79, 17.471], [3.8, 1.048, 20.695], [7.712, 9.624, 15.334], [6.647, 6.298, 22.698], [3.84, 9.8, 22.652], [8.766, 8.041, 18.66], [3.798, 8.051, 20.695], [3.654, 8.107, 18.49], [7.796, 1.048, 22.272], [1.075, 1.046, 20.891], [10.462, 9.795, 21.176], [10.056, 8.048, 17.163], [8.784, 4.528, 18.593], [2.436, 2.861, 18.846], [5.209, 2.797, 21.173], [7.416, 4.388, 16.905], [0.175, 6.287, 15.276], [7.63, 9.659, 18.262], [1.073, 4.548, 20.895], [1.4, 6.294, 22.713], [3.843, 6.297, 22.649], [10.137, 9.839, 19.006], [6.648, 9.798, 22.7], [5.232, 8.101, 17.014], [2.122, 8.07, 16.937], [9.045, 4.553, 20.69], [3.796, 4.551, 20.692], [9.088, 6.296, 22.654], [10.175, 6.247, 18.996], [1.075, 8.041, 20.893], [6.149, 9.982, 16.5], [5.209, 9.798, 21.177], [6.247, 6.258, 17.14], [7.421, 1.294, 16.791], [6.325, 8.048, 20.883], [10.034, 1.224, 17.131], [9.252, 2.932, 14.563], [9.299, 8.092, 14.976], [2.168, 4.46, 16.764], [5.131, 10.5, 14.853], [0.111, 9.878, 15.336], [2.045, 1.087, 17.06], [8.917, 4.921, 15.047], [3.586, 4.441, 15.023], [9.021, 0.95, 15.161]]}, "structure_after_r2SCAN": {"cell_angstrom": [10.5, 10.5, 28.0], "elements": "O O O O O Si Si O O O O O O O Si O O Si O O O Si Si Si Si O O Si O O O Si O Si O O O O O O O Si O O O Si O Si O O Si Si O O Si O Si O O Si Si O O O Si O Si O O Si O Si O O O O Hf Hf O Hf Hf O O O O O O O O Hf O O Hf Hf O Hf O Hf Hf O O O Hf O Hf Hf O Hf O Hf O O O O Hf O Hf Hf O Hf O Hf O Hf O O O O O O O O O O O O O O O Hf Hf Hf O O O O Dy O O O O Dy Dy Dy", "tags": "0001000011000001111000010111010011111001001001101011111011010011100111102112122122111112222121222111112112221121221212221112111222121122212121121111111111", "positions_angstrom": [[8.595, 2.858, 5.287], [7.49, 2.323, 7.597], [4.572, 2.184, 7.882], [7.836, 6.705, 13.236], [8.938, 7.068, 8.539], [7.246, 3.088, 6.188], [4.482, 1.883, 6.292], [7.182, 4.684, 6.471], [7.423, 3.462, 11.897], [5.065, 10.484, 9.432], [0.291, 10.341, 7.952], [3.583, 8.041, 5.835], [9.866, 8.601, 6.246], [5.073, 6.066, 6.399], [10.054, 2.414, 5.889], [10.035, 4.573, 11.747], [2.161, 5.286, 12.144], [4.605, 1.572, 9.353], [3.51, 4.894, 9.911], [5.875, 2.416, 5.608], [7.478, 7.368, 6.437], [3.532, 6.531, 6.439], [8.811, 2.454, 8.519], [7.42, 7.888, 12.246], [6.568, 6.095, 6.974], [8.836, 3.621, 9.592], [2.881, 9.273, 10.708], [4.104, 1.442, 13.692], [2.935, 6.519, 7.96], [4.538, 6.582, 14.335], [10.207, 0.818, 5.551], [3.209, 9.513, 6.423], [3.516, 2.832, 14.264], [10.259, 8.74, 11.691], [0.94, 9.57, 12.404], [3.075, 0.727, 12.596], [8.976, 1.126, 9.438], [2.65, 5.409, 5.626], [6.499, 6.269, 8.595], [5.473, 2.539, 10.299], [4.184, 0.282, 6.047], [2.167, 3.931, 6.167], [1.033, 5.622, 9.772], [8.343, 9.506, 8.064], [10.048, 2.59, 7.499], [7.686, 6.781, 9.573], [5.519, 1.897, 12.88], [9.527, 10.202, 8.961], [7.966, 5.664, 10.665], [0.786, 3.398, 5.463], [3.717, 5.312, 11.446], [2.568, 9.725, 12.269], [10.016, 9.304, 10.201], [4.306, 6.778, 11.686], [0.709, 5.666, 11.372], [2.064, 4.099, 7.801], [3.454, 10.059, 9.436], [3.327, 8.645, 13.194], [1.741, 9.798, 5.827], [8.583, 4.258, 11.036], [8.673, 8.107, 7.27], [3.147, 9.31, 8.025], [0.183, 7.16, 11.679], [5.98, 8.419, 12.802], [4.578, 7.618, 13.098], [3.262, 2.797, 5.762], [2.335, 5.307, 8.872], [7.296, 7.964, 10.605], [4.778, 4.282, 12.117], [5.808, 3.043, 11.804], [8.799, 8.9, 12.471], [0.245, 10.005, 6.362], [3.223, 3.316, 22.292], [4.347, 3.419, 18.705], [3.016, 1.159, 9.599], [0.781, 3.315, 22.352], [8.165, 1.485, 18.261], [1.931, 5.065, 21.926], [8.431, 8.564, 20.338], [0.406, 10.344, 16.949], [9.842, 6.814, 20.828], [8.472, 10.32, 22.288], [4.359, 6.764, 18.568], [1.858, 6.755, 18.365], [1.85, 10.305, 18.433], [4.301, 10.314, 18.684], [9.638, 5.072, 16.864], [8.471, 3.319, 22.29], [6.03, 3.317, 22.345], [1.93, 1.565, 21.926], [5.71, 1.567, 20.527], [6.954, 6.721, 18.521], [7.177, 5.066, 21.919], [2.947, 5.068, 18.224], [0.781, 10.313, 22.351], [9.844, 3.316, 20.822], [8.433, 1.573, 20.334], [0.355, 3.293, 17.008], [2.987, 1.511, 18.222], [7.305, 7.775, 16.344], [4.35, 4.967, 16.589], [4.51, 1.659, 16.891], [1.93, 8.564, 21.928], [9.598, 3.314, 18.681], [0.383, 6.915, 16.94], [4.592, 6.817, 20.818], [5.706, 5.067, 20.528], [7.177, 8.566, 21.92], [7.05, 3.309, 18.568], [5.665, 3.316, 17.142], [3.183, 1.567, 20.34], [7.217, 10.185, 15.026], [6.03, 6.817, 22.343], [3.223, 10.319, 22.297], [8.126, 8.454, 18.224], [3.182, 8.571, 20.341], [3.1, 8.639, 18.145], [7.18, 1.567, 21.917], [0.459, 1.566, 20.536], [9.846, 10.314, 20.821], [9.651, 8.612, 16.922], [8.208, 5.057, 18.291], [1.799, 3.382, 18.431], [4.593, 3.316, 20.819], [6.936, 4.97, 16.473], [-0.33, 6.821, 15.005], [7.09, 10.227, 17.984], [0.457, 5.067, 20.54], [0.783, 6.814, 22.358], [3.226, 6.817, 22.294], [9.588, 10.406, 18.686], [6.031, 10.318, 22.346], [4.708, 8.598, 16.723], [1.662, 8.586, 16.621], [8.428, 5.073, 20.335], [3.179, 5.071, 20.338], [8.472, 6.816, 22.299], [9.553, 6.806, 18.661], [0.458, 8.561, 20.539], [5.695, 10.464, 16.3], [4.592, 10.318, 20.822], [5.654, 6.763, 16.92], [6.977, 1.889, 16.415], [5.708, 8.568, 20.529], [9.558, 1.612, 16.822], [9.578, 3.392, 14.711], [8.772, 8.614, 14.867], [1.675, 4.976, 16.362], [4.538, 10.806, 14.704], [-0.411, 10.351, 15.008], [1.567, 1.609, 16.66], [8.655, 5.27, 14.838], [3.128, 4.848, 14.736], [8.627, 1.435, 14.856]]}, "notes_on_the_results": {"known_limit": "Where our DFT code holds a lanthanide's 4f shell in the core, it uses pslibrary's PAW files with an added f projector. That projector was set by agreement with VASP, so a repeat in VASP isn't wholly independent. "}, "run_times": ["melt and quench of 2 cells with the learned potential PET-MAD, 64 runs (154 atoms): 2,453 to 8,651 s each on 4 vCPUs (AMD EPYC, Intel Xeon).", "r²SCAN relaxation in our DFT code, 128 runs (154 atoms): 119 to 1,497 s each on 16 vCPUs (AMD EPYC, Intel Xeon).", "HSE06 single point in our DFT code, 4 runs (154 atoms): 420 to 805 s each on 16 vCPUs (AMD EPYC, Intel Xeon)."]}